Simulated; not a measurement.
{"formula": "Rb3Tb2DyO6", "space_group": "C2/m", "property": "relaxed structure and formation energy", "method": {"name": "r²SCAN", "program": "our DFT code", "known_error": "On compounds of trivalent lanthanides with 4f in the core in our tests, it missed measured volumes by 1.5% and five formation enthalpies by 0.1 eV per atom on average. Its competing phases and elements may have used any of our builds. Put on one zero, their energies agreed within 0.13 meV per atom in nine of ten, but about one magnetic run in fifty ended in another state."}, "notes": ["A learned potential took the relaxation's first steps, and DFT finished it. No distortion of lower symmetry was looked for, except any that an order of spins or orbitals brings, so the crystal may be unstable against one.", "The hull is built from a list of measured and predicted phases of these elements, in the same method. Most of those were relaxed by a learned potential and then loosely by DFT, which in a few left the potential's cell as it was.", "A label such as Rb1 counts that element's sites, in the structure's order.", "The formation energy is relative to bcc Rb, hcp Tb (taken without spin, though weak 5d moments would lower that metal by about 20 meV per atom in r²SCAN with 4f frozen), hcp Dy (taken without spin, though weak 5d moments would lower that metal by about 20 meV per atom in r²SCAN with 4f frozen) and O₂ molecules.", "Our list of phases has no other structure of this formula, so none was compared.", "Tb and Dy are calculated as trivalent, with their 4f electrons held in the core, so those moments and levels are left out. Their PAW files are pslibrary's, regenerated with an added f projector that was set by agreement with VASP.", "Holding 4f in the core leaves false steps in formation energy from one lanthanide to the next. In our tests against measurement, and relative to La₂O₃, the sesquioxides in plain r²SCAN are bound too weakly by 0.4 eV for each Pr, 0.25 for Nd and 0.1 for Sm, and too strongly by up to 0.1 for Tb to Er and 0.2 for Tm. Gd's and Lu's, with 4f in the valence, are 0.15 and 0.2 too weak on that scale. The steps are smaller in alloys. The energy above the hull mostly cancels these steps. A frozen 4f shell overstates the lanthanides' contraction. In our r²SCAN tests against measured cells, insulators' volumes were typically 2% too large with Pr or Nd and 1 to 2% too small with Dy to Tm, against 0.5% too large with Y, La or Lu. Tb's filled 4f level can really lie above the anions' bands, and narrow the gap greatly. Tb₂O₃'s measured optical gap is 3.8 eV (quoted by Gillen et al., arXiv:1208.0503), while in our test HSE06 gave 5.1 with Tb's 4f shell frozen.", "The gap in r²SCAN is usually too narrow, unless a real 4f level lies inside it."], "structure": {"cell": {"a": 6.051, "b": 10.481, "c": 6.819, "beta": 107.21}, "sites": [["Rb", "2a", 0, 0, 0], ["Rb", "4g", 0, 0.3335, 0], ["Tb", "4h", 0, 0.1667, 0.5], ["Dy", "2d", 0, 0.5, 0.5], ["O", "4i", 0.2271, 0, 0.6764], ["O", "8j", 0.2247, 0.3341, 0.6764]], "relaxed_in": "r²SCAN", "before_relaxation": {"source": "a calculated one from the Alexandria database", "space_group": "C2/m", "cell": {"a": 6.108, "b": 10.58, "c": 6.876, "beta": 107.23}, "sites": [["Rb", "2a", 0, 0, 0], ["Rb", "4g", 0, 0.3334, 0], ["Tb", "4h", 0, 0.1667, 0.5], ["Dy", "2d", 0, 0.5, 0.5], ["O", "4i", 0.2267, 0, 0.6757], ["O", "8j", 0.2246, 0.334, 0.6757]]}}, "values": {"formation_energy_eV_per_atom": -2.959, "energy_above_hull_meV_per_atom": 0, "band_gap_eV": 4.06, "gap_is_direct": false, "least_direct_gap_eV": 4.15, "density_g_per_cm3": 6.69, "volume_Å3_per_atom": 17.21, "magnetic_order_without_4f_moments": "none", "dimensions_of_bonding": 3, "is_polar": false, "nearest_neighbours_Å": {"Dy–O": 2.31, "Tb–O": 2.33, "Rb–O": 2.91}, "neighbours": {"Rb1": "6 O (4 at 2.91 and 2 at 2.92 Å)", "Rb2": "6 O (4 at 2.91 and 2 at 2.93 Å)", "Tb": "6 O at 2.33 Å [TbO₆ octahedron, angles 82 to 98°]", "Dy": "6 O at 2.31 Å [DyO₆ octahedron, angles 83 to 97°]", "O1": "1 Dy at 2.31 Å, 2 Tb at 2.33 Å and 3 Rb (2 at 2.91 and 1 at 2.92 Å)", "O2": "1 Dy at 2.31 Å, 2 Tb at 2.33 Å and 3 Rb (2 at 2.91 and 1 at 2.93 Å)"}, "shortest_distances_of_other_pairs_Å": {"Rb–Rb": 3.49, "Tb–Tb": 3.49, "Tb–Dy": 3.49, "Rb–Dy": 3.83, "Rb–Tb": 3.83}, "lowest_mixture_of_other_formulas": [{"formula": "RbTbO2", "space_group": "R-3m", "share_of_atoms": 0.667, "formation_energy_eV_per_atom": -2.951, "structure_is_by_analogy": true}, {"formula": "RbDyO2", "space_group": "R-3m", "share_of_atoms": 0.333, "formation_energy_eV_per_atom": -2.976, "structure_is_from": "the Materials Project"}], "energy_above_that_mixture_meV_per_atom": 0}, "notes_on_the_results": {"notes": ["Through its 6 O, Tb shares edges with 3 Tb and 3 Dy. Through its 6 O, Dy shares edges with 6 Tb. That count leaves out Rb.", "No moments survive from a start with parallel spins.", "The band gap is indirect, from Γ to the zone-boundary point k = (0, 1, 0). The least direct gap lies at a point near k = (0.51, 0.44, −0.52). Here k is in the reciprocal axes of the conventional cell."]}, "run_times": {"relaxation_and_ground_state": ["The learned potential PET-OMat, first guess at the structure, which DFT may not use (12 atoms): 13 s on 4 vCPUs (AMD EPYC).", "Our DFT code, r²SCAN single point, 2 runs (12 atoms): 15 s (48 k-points, spin-polarised) and 26 s (180 k-points) on 4 vCPUs (Intel Xeon).", "Our DFT code, r²SCAN relaxation (12 atoms, 48 k-points, 6 steps): 18 s on 4 vCPUs (Intel Xeon).", "Our DFT code, r²SCAN single point with band energies (12 atoms, 48 k-points, bands at 97 k-points): 4 s on 16 vCPUs (AMD EPYC).", "Our DFT code, r²SCAN single point with band energies, 3 runs (12 atoms, 48 k-points): from 20 s (bands at 15 k-points) to 32 s (bands at 59 k-points) on 4 vCPUs (Intel Xeon), summing to 75 s.", "Together these used 11 vCPU-minutes."]}}